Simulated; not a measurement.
{"formula": "PbS", "space_group": "Fm-3m", "property": "the optical frequencies, with the atoms that move in each", "method": {"name": "lattice dynamics at Γ, starting from the crystal as relaxed in PBEsol", "program": "our DFT code", "run_in": "PBEsol", "as_run": ["Our DFT code calculated the vibrations at Γ by perturbation theory in PBEsol, for the relaxed crystal."], "in_general": "The harmonic frequencies at the zone centre of the primitive cell are calculated in the ground state's own method and magnetic order, for a metal or an insulator. They leave out the longitudinal shift, anharmonicity and the rest of the zone, so they can't show that a crystal is stable. Against 15 or more crystals' measurements, r²SCAN's and HSE06's highest frequency was typically 2 or 3% off, more if soft. Our DFT code gives the force constants, or VASP the forces on displaced atoms, from which our own scripts take them. The scripts impose the crystal's symmetry and the acoustic sum rule, and find the modes."}, "notes": ["Our DFT code calculated the vibrations at Γ by perturbation theory in PBEsol, for the relaxed crystal."], "values": {"lowest_optical_vibration_at_Γ_in_cm⁻¹": 72, "highest_vibration_at_Γ_without_the_longitudinal_shift_in_cm⁻¹": 72}, "structure": {"cell": {"a": 5.9}, "sites": [["Pb", "4a", 0, 0, 0], ["S", "4b", 0.5, 0.5, 0.5]], "relaxed_in": "PBEsol", "starting_structure": "a measured one from the Crystallography Open Database"}, "notes_on_the_results": {"notes": ["Optical vibrations at Γ in cm⁻¹: 72 (×3). Its kinetic energy is 87% S and 13% Pb. In a polar crystal these are the transverse frequencies.", "Each element's frequency in cm⁻¹, if one of its atoms moved in every primitive cell, all in step, with the other atoms held, as a root mean square over sites and directions: Pb 26 and S 67. The root mean square of all the frequencies at Γ, with the three acoustic ones as zero, is 51 cm⁻¹."]}, "run_times": {"this_calculation": ["Our DFT code, PBEsol DFPT Γ-point phonons with their ground state (2 atoms, 9×9×9 k-mesh): 5 s on 4 vCPUs (Intel Xeon)."]}}